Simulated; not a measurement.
{"formula": "Rb3Nb(O2)4", "space_group": "I-42m", "property": "band gap", "method": {"name": "HSE06, without phonons or spin–orbit coupling, but for the values that name the coupling", "program": "dft"}, "notes": ["Coordinates of k are in the reciprocal axes of the conventional cell."], "structure": {"cell": {"a": 7.1, "c": 7.961}, "sites": [["Rb", "2a", 0, 0, 0], ["Rb", "4d", 0, 0.5, 0.25], ["Nb", "2b", 0, 0, 0.5], ["O", "8i", 0.1353, 0.1353, 0.3149], ["O", "8i", 0.2045, 0.2045, 0.4795]], "relaxed_in": "r²SCAN", "starting_structure": "a calculated one from the Materials Project"}, "values": {"band_gap_eV": 4.65, "gap_type": "indirect", "valence_top_at": "zone-boundary point k = (0.5, 0.5, 0)", "conduction_bottom_at": "zone-boundary point k = (0, 0, 1)", "least_direct_gap_eV": 4.81, "least_direct_gap_at": "zone-boundary point k = (0, 0, 1)", "band_gap_with_spin_orbit_eV": 4.65}, "ground_state": {"method": "r²SCAN", "program": "dft", "energy_above_hull_meV_per_atom": 79, "band_gap_eV": 3.33, "magnetic_order": "none"}, "notes_on_the_results": {"notes": ["Spin–orbit coupling doesn't change the gap in r²SCAN on this structure, and so is taken not to change HSE06's."], "on_the_method": {"known_error": "In our tests on 35 oxides of early transition metals to which it gave over 4 eV, HSE06's gap was always wider than the measured one, mostly an edge of absorption, by 1.0 eV on average."}}, "run_times": {"this_property": ["HSE06 single point with band energies (12 atoms, 3×3×3 k-mesh, bands at 4 k-points): 18 s on 16 vCPUs (AMD EPYC).", "r²SCAN+SOC single point with band energies (12 atoms, 75 k-points, with a search for the band edges over many further k-points): 19 s on 16 vCPUs (AMD EPYC).", "Together these used 9.9 vCPU-minutes.", "Of these, the runs added for a study of the band edges with spin–orbit coupling (methods run: r²SCAN+SOC) used 5.1 vCPU-minutes.", "A calculation may also rest on runs that weren't added for it."]}}